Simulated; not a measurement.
{"formula": "HgBe2In2I6", "space_group": "P-1", "property": "relaxed structure and formation energy", "method": {"name": "r²SCAN+rVV10", "program": "our DFT code", "known_error": "On layered crystals in our tests, it missed measured formation enthalpies by 0.08 eV per atom and volumes by 1.9% on average. Its competing phases and elements may have used any of our builds. Put on one zero, their energies agreed within 0.13 meV per atom in nine of ten, but about one magnetic run in fifty ended in another state."}, "notes": ["The values with spin–orbit coupling rest on a further run, with no atom moved. All the others leave it out. In our tests on six compounds, our DFT code and VASP differed by 0.01 eV per atom on average in the coupling's effect on the formation energy.", "The hull is built from a list of measured and predicted phases of these elements, in the same method. Most of those were relaxed by a learned potential and then loosely by DFT, which in a few left the potential's cell as it was.", "A label such as I1 counts that element's sites, in the structure's order.", "Our list of phases has no other structure of this formula, so none was compared.", "The gap of a halide in r²SCAN+rVV10 is typically 25 to 35% too narrow, by our tests."], "caution": "Some of these results are doubtful; see the notes after them.", "values": {"formation_energy_eV_per_atom": -0.492, "energy_above_hull_meV_per_atom": 52, "cohesive_energy_eV_per_atom": 2.54, "band_gap_eV": 2.07, "gap_is_direct": false, "least_direct_gap_eV": 2.2, "density_g_per_cm3": 5.21, "volume_Å3_per_atom": 35.06, "magnetic_order": "none", "formation_energy_with_spin_orbit_eV_per_atom": -0.469, "band_gap_with_spin_orbit_eV": 2.0, "least_direct_gap_with_spin_orbit_eV": 2.13, "dimensions_of_bonding": 2, "is_polar": false, "nearest_neighbours_Å": {"Be–I": 2.36, "Hg–In": 3.1}, "neighbours": {"Hg": "2 In at 3.10 Å (180° apart)", "Be": "4 I at 2.36 to 2.49 Å [BeI₄ tetrahedron, angles 96 to 114°]", "In": "1 Hg at 3.10 Å and 7 I at 3.17 to 3.82 Å", "I1": "1 Be at 2.36 Å and 1 In at 3.17 Å", "I2": "1 Be at 2.40 Å and 2 In at 3.43 and 3.57 Å", "I3": "2 Be at 2.47 and 2.49 Å (84° apart) and 2 In at 3.65 and 3.71 Å"}, "shortest_distances_of_other_pairs_Å": {"Be–Be": 3.31}, "lowest_mixture_of_other_formulas": [{"formula": "BeI2", "space_group": "I4_1/acd", "share_of_atoms": 0.545, "formation_energy_eV_per_atom": -0.65, "structure_is_from": "the Materials Project"}, {"formula": "InI", "space_group": "Cmcm", "share_of_atoms": 0.364, "formation_energy_eV_per_atom": -0.522, "structure_is_from": "the Materials Project"}, {"formula": "Hg", "share_of_atoms": 0.091}], "energy_above_that_mixture_meV_per_atom": 52}, "structure": {"cell": {"a": 6.938, "b": 8.787, "c": 7.63, "alpha": 58.39, "beta": 79.61, "gamma": 77.63}, "sites": [["Hg", "1a", 0, 0, 0], ["Be", "2i", 0.4341, 0.796, 0.6168], ["In", "2i", 0.1976, 0.3461, -0.2006], ["I", "2i", 0.0983, 0.7509, 0.701], ["I", "2i", 0.3496, 0.4834, 0.2919], ["I", "2i", 0.5198, -0.0295, 0.7544]], "relaxed_in": "r²SCAN+rVV10", "before_relaxation": {"source": "a calculated one from the Alexandria database", "space_group": "P-1", "cell": {"a": 8.145, "b": 8.378, "c": 8.396, "alpha": 62.69, "beta": 78.72, "gamma": 89.3}, "sites": [["Hg", "1a", 0, 0, 0], ["Be", "2i", 0.4297, 0.7911, 0.6175], ["In", "2i", 0.2454, 0.3054, 0.0123], ["I", "2i", 0.1397, 0.6842, 0.6973], ["I", "2i", 0.391, 0.4494, 0.282], ["I", "2i", 0.4781, 0.0176, 0.7189]]}}, "notes_on_the_results": {"notes": ["DFT reaches this structure both by itself and after a learned potential has taken the relaxation's first steps. No distortion of lower symmetry was looked for, except any that an order of spins or orbitals brings, so the crystal may be unstable against one.", "The crystal's relaxation moved far from the starting structure.", "Through its 4 I, Be shares edges with 1 Be and 2 In, and corners with 5 In. Through its 7 I, In shares edges with 2 Be and 4 In, and corners with 5 Be and 2 In. That count leaves out Hg.", "The strongest bonds, judged by their lengths, form layers, and the shortest contact between those is In–I at 3.65 Å.", "The formation energy is relative to solid Hg, hcp Be, fcc In and solid I₂.", "No moments survive from a start with parallel spins.", "The band gap is indirect, from the zone-boundary point k = (0.5, 0, 0.5) to a point near k = (−0.33, 0.24, 0.02). The least direct gap lies at a point near k = (0.39, −0.17, 0.03). Here k is in the reciprocal axes of the conventional cell."]}, "run_times": {"relaxation_and_ground_state": ["The learned potential PET-MAD, first guess at the structure, which DFT may not use (11 atoms): 16 s on 4 vCPUs (AMD EPYC).", "Our DFT code, r²SCAN+rVV10 single point, 2 runs (11 atoms, 3×3×3 k-mesh, spin-polarised): 7 to 22 s each on 16 vCPUs.", "Our DFT code, r²SCAN+rVV10 single point (11 atoms, 18 k-points): 10 s on 4 vCPUs (Intel Xeon).", "Our DFT code, r²SCAN+rVV10 relaxation, 5 runs (11 atoms): from 8 s (36 k-points, 4 steps) to 56 s (3×3×3 k-mesh, 13 steps) on 16 vCPUs, summing to 1.9 min.", "Our DFT code, r²SCAN+rVV10 single point with band energies, 2 runs (11 atoms, 36 k-points): 17 s (bands at 68 k-points) and 20 s (bands at 126 k-points) on 16 vCPUs (Intel Xeon).", "Our DFT code, r²SCAN+rVV10+SOC single point with band energies (11 atoms, 18 k-points, bands at 16 k-points): 17 s on 16 vCPUs (Intel Xeon).", "Together these used 55 vCPU-minutes."]}}